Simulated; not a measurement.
{"formula": "TlH2PO3", "space_group": "Pna2_1", "property": "electric field gradients and quadrupole couplings", "method": {"name": "r²SCAN", "program": "dft", "known_error": "In our tests on 74 crystals, 83 quadrupole couplings of various elements lay typically 10% from the measured ones, and within 25% four times in five, though small ones can be far off."}, "notes": ["The gradients are for atoms at rest. Vzz is the tensor's principal value of largest size. A coupling is the size of eQVzz/h, for the isotope's tabulated quadrupole moment Q (Stone, IAEA, INDC(NDS)-0833, 2021). A site's number counts its element's sites in the structure's order.", "Spin–orbit coupling is left out, which can move the gradients at and beside Tl. In our tests it moved some heavy elements' by next to nothing, and Bi's in Bi₂Se₃ by over half.", "We haven't compared a gradient at Tl with measurement, so the known error doesn't cover it.", "Our tests had no ²H. Where water or a CH₃, NH₃ or NH₄ group turns, a measured coupling is an average, and can be far smaller.", "The remaining notes are on the crystal's structure and ground state.", "The gap in r²SCAN is typically 20 to 30% too narrow, by our tests.", "With spin–orbit coupling a gap in r²SCAN is usually too narrow, so it needn't be nearer the real one than the gap without."], "caution": "Some of these results are doubtful; see the notes after them.", "structure": {"cell": {"a": 6.655, "b": 6.842, "c": 8.879}, "sites": [["Tl", "4a", 0.0079, 0.0556, 0], ["H", "4a", 0.0543, 0.3917, 0.3688], ["H", "4a", 0.2186, 0.6969, 0.2185], ["P", "4a", 0.0333, 0.5091, 0.747], ["O", "4a", 0.1334, 0.6535, 0.6438], ["O", "4a", 0.1491, 0.5885, 0.1606], ["O", "4a", 0.1671, 0.3507, 0.8133]], "relaxed_in": "r²SCAN", "starting_structure": "a calculated one from the Materials Cloud three-dimensional crystals database, as copied in the data set Massive Atomic Diversity"}, "values": {"sites": {"Tl": {"Vzz_1e21_V_per_m2": -9.98, "asymmetry": 0.83}, "H1": {"Vzz_1e21_V_per_m2": 1.7, "asymmetry": 0.03, "isotope": "2H", "quadrupole_coupling_size_MHz": 0.118, "highest_NQR_line_MHz": 0.089}, "H2": {"Vzz_1e21_V_per_m2": 2.29, "asymmetry": 0.13, "isotope": "2H", "quadrupole_coupling_size_MHz": 0.158, "highest_NQR_line_MHz": 0.124}, "P": {"Vzz_1e21_V_per_m2": 4.09, "asymmetry": 0.25}, "O1": {"Vzz_1e21_V_per_m2": 7.5, "asymmetry": 0.25, "Vzz_axis": "towards a neighbouring P", "isotope": "17O", "quadrupole_coupling_size_MHz": 4.64, "highest_NQR_line_MHz": 1.37}, "O2": {"Vzz_1e21_V_per_m2": 10.7, "asymmetry": 0.76, "Vzz_axis": "at 34° to the line to its nearest atom, an H", "isotope": "17O", "quadrupole_coupling_size_MHz": 6.59, "highest_NQR_line_MHz": 1.82}, "O3": {"Vzz_1e21_V_per_m2": 7.5, "asymmetry": 0.16, "Vzz_axis": "towards a neighbouring P", "isotope": "17O", "quadrupole_coupling_size_MHz": 4.64, "highest_NQR_line_MHz": 1.39}}}, "ground_state": {"method": "r²SCAN", "program": "dft", "energy_above_hull_meV_per_atom": 9, "magnetic_order": "none"}, "notes_on_the_results": {"notes": ["By Löwdin's projections, O1's p orbital along the axis of Vzz holds 1.54 electrons, and the two across it 1.76 each on average; O2's p orbital along the axis of Vzz holds 1.47 electrons, and the two across it 1.79 each on average; O3's p orbital along the axis of Vzz holds 1.55 electrons, and the two across it 1.76 each on average. These counts move charge from anions to cations, so they compare only between sites with like neighbours, and to about 0.03 electron. In our tests such counts followed large changes of a gradient, but not always those of about 10%.", "Where the asymmetry is near 1, Vzz's sign and axis say little."]}, "run_times": {"this_property": ["r²SCAN single point with electric field gradients (28 atoms, 96 k-points): 10 s on 16 vCPUs (AMD EPYC).", "r²SCAN single point (28 atoms, 96 k-points): 13 s on 16 vCPUs (AMD EPYC).", "Together these used 6.1 vCPU-minutes."]}}